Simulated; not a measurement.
{"formula": "CaZn3Ge2", "space_group": "C2/m", "property": "band gap", "method": {"name": "HSE06, without phonons or spin–orbit coupling", "program": "our DFT code", "known_error": "In our tests HSE06 closed several narrow gaps, of up to 0.3 eV, and an optical one of 0.75 eV. A zero can also be false where the real crystal has a lower symmetry."}, "values": {"band_gap_eV": 0.0}, "structure": {"cell": {"a": 16.056, "b": 4.072, "c": 7.543, "beta": 114.91}, "sites": [["Ca", "4i", 0.1427, 0, 0.0565], ["Zn", "4i", 0.0474, 0, 0.3997], ["Zn", "4i", 0.3177, 0, 0.5554], ["Zn", "4i", 0.4005, 0, 0.3204], ["Ge", "4i", 0.2063, 0, 0.7086], ["Ge", "4i", 0.4857, 0, 0.8221]], "relaxed_in": "r²SCAN", "starting_structure": "a calculated one from the Alexandria database"}, "ground_state": {"method": "r²SCAN", "program": "our DFT code", "energy_above_hull_meV_per_atom": 82, "band_gap_eV": 0.0, "magnetic_order": "none"}, "repeats": [{"of": "relaxation and ground state", "report": ["VASP relaxed CaZn₃Ge₂ again in r²SCAN, from our DFT code's structure but with its own starting spins, with VASP's own PAW files and energies of the elements. Our DFT code's values are in brackets.", "It has space group C2/m, with a = 16.014 Å (16.056 Å), b = 4.080 Å (4.072 Å), c = 7.543 Å (7.543 Å), β = 114.96° (114.91°), and no atom shifted by more than 0.019 Å within the cell.", "Formation energy: −0.264 eV per atom (−0.260).", "Volume: 18.62 Å³ per atom (18.64).", "Gap in HSE06: 0.00 eV (0.00).", "Gap in r²SCAN: 0.00 eV (0.00)."], "run_times": {"this_calculation": ["The learned potential PET-OMat, finite-difference Hessian to precondition DFT's relaxation (12 atoms): 12 s on 4 vCPUs (Intel Xeon).", "Our DFT code, HSE06 single point with band energies (12 atoms, 10 k-points, bands at 3 k-points): 10 s on 16 vCPUs (AMD EPYC)."]}}], "run_times": {"this_property": ["Our DFT code, HSE06 single point with band energies (12 atoms, 80 k-points, bands at 13 k-points): 30 s on 16 vCPUs (AMD EPYC)."]}}